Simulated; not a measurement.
{"material": "amorphous Sc₀.₉Mg₀.₁O₁.₂₄N₀.₁₄ on GaP", "family": "amorphous insulators on silicon, germanium and other cubic channels", "design": {"channel": "GaP", "host": "Sc", "guest": "Mg", "share": 0.1, "nitrogen": 0.1}, "what": "one periodic stack of amorphous Sc₀.₉Mg₀.₁O₁.₂₄N₀.₁₄ and GaP(001), with two interfaces", "formula": "Ga48Mg5Sc48N8O77P40", "method": "A stack is periodic, with two abrupt interfaces on GaP(001), and has no native oxide, interlayer, hydrogen or fixed charge. Both of the channel's faces end in Ga. The insulator has just enough extra anions to take the electrons of the faces' cut bonds. The insulator was melted and quenched between the faces by the learned potential PET-MAD, with every mass set to 25 u, under restraints that keep the channel whole, its back bonds free of anions, the anions apart and the film unpolarised. Then r²SCAN relaxed it for up to about eight steps at one k-point, with the channel's inner planes held, and lined up the two sides by the potentials at their atoms. The insulator's edges are medians over 6 cells of the glass alone, which PET-MAD quenched and r²SCAN relaxed. They are from PBE0 with 1/ε∞ of exact exchange, in one snapshot of PET-MAD's zero-point and 300 K vibrations. The channel's edges are HSE06's at r²SCAN's lattice, with the valence edge raised as spin–orbit coupling raises r²SCAN's. The code is our DFT code, but for the channel's lattice and spin–orbit shift and the glass's ε∞, which are VASP's.", "check_against_measurements": {"summary": "This method failed its check, against internal photoemission from one group on 12 channels and photoemission from seven groups on silicon. Between channels, a change in the insulator's conduction edge over the channel's valence edge was 0.68 eV off (root mean square), where 0.5 was allowed and predicting no change gives 0.70. A change of insulator was 0.69 eV off for electrons, against 0.64, and 0.87 for holes, against 0.92. Without silica, both were about twice as far off as predicting no change. Against internal photoemission, the conduction edges of insulators other than silica lay 0.5 eV too low on silicon, on average, and 0.5 eV too high on germanium. Barriers for holes were 0.7 eV too high on average, and Al₂O₃'s and HfO₂'s on silicon 0.9 to 2.3 eV too high. Nine of the alloy channels weren't compared, SiGe among them. The channel's gap, which the barrier for electrons subtracts, is unchecked, as are the density, the permittivity and the bonds.", "properties": {}}, "caveats": ["The potential feels no long-range field, and it sets where the ions near the interface end up, and so the interface's dipole. Melting eight pairs again in r²SCAN moved their mean barriers by up to 0.7 eV, and the standard errors leave that out.", "A stack has a gap if r²SCAN gives it over 0.3 eV at its one k-point. The others are averaged in, and the mean is unsound if they are the majority.", "By our own rule, a cell is partly crystallised if its cations' strongest Bragg peak is over half a perfect crystal's. Glassy ones have 0.15 to 0.4 of it, and some lie between.", "The hybrid's gaps of these glasses can miss those of real films by about 2 eV either way. Silica's is 9.9 eV against a measured 8.9 (Afanas'ev and Stesmans, 2000)."], "this_stack": {"electron_barrier_ev": 1.13, "hole_barrier_ev": 1.443, "r2scan_gap_at_one_k_point_ev": 1.624}, "mean_of_all_stacks": {"electron_barrier_ev": 1.197, "hole_barrier_ev": 1.375, "percent_with_a_gap": 100.0}, "partly_crystallised": false, "strongest_bragg_peak_of_the_cations": 0.309, "mean_atom_of_the_channel_faces": {"bonds_to_insulator_anions": 1.812, "bonds_to_insulator_cations": 0.125, "bonds_along_the_face": 0.0, "share_with_under_four_bonds": 0.188}, "largest_force_left_ev_angstrom": 0.03, "quench_ps": 13.8, "structure_from_learned_potential": {"lattice_angstrom": [[10.9, 0.0, 0.0], [0.0, 10.9, 0.0], [0.0, 0.0, 31.227]], "sites_fractional": [["Ga", 0.0184, 0.0047, 0.4505], ["Ga", 0.246, 0.2078, 0.4441], ["Ga", 0.9861, 0.4706, 0.4283], ["Ga", 0.2643, 0.7665, 0.4382], ["Ga", 0.4881, 0.9723, 0.4298], ["Ga", 0.7815, 0.2981, 0.4488], ["Ga", 0.5092, 0.5254, 0.4302], ["Ga", 0.7266, 0.7337, 0.4345], ["P", 0.1446, 0.3661, 0.3966], ["P", 0.3771, 0.1201, 0.3922], ["P", 0.123, 0.8799, 0.3973], ["P", 0.3718, 0.6357, 0.3894], ["P", 0.6348, 0.3802, 0.3958], ["P", 0.8736, 0.1257, 0.4043], ["P", 0.6285, 0.8698, 0.3878], ["P", 0.8776, 0.6269, 0.3944], ["Ga", 0.0009, 0.2441, 0.3539], ["Ga", 0.2467, 0.9979, 0.3496], ["Ga", 0.0038, 0.7546, 0.3508], ["Ga", 0.2517, 0.4999, 0.3494], ["Ga", 0.5054, 0.2534, 0.3508], ["Ga", 0.7577, 0.0086, 0.3517], ["Ga", 0.4992, 0.75, 0.346], ["Ga", 0.751, 0.5014, 0.3488], ["P", 0.125, 0.125, 0.3054], ["P", 0.375, 0.375, 0.3054], ["P", 0.125, 0.625, 0.3054], ["P", 0.375, 0.875, 0.3054], ["P", 0.625, 0.125, 0.3054], ["P", 0.875, 0.375, 0.3054], ["P", 0.625, 0.625, 0.3054], ["P", 0.875, 0.875, 0.3054], ["Ga", 0.0, 0.0, 0.2618], ["Ga", 0.25, 0.25, 0.2618], ["Ga", 0.0, 0.5, 0.2618], ["Ga", 0.25, 0.75, 0.2618], ["Ga", 0.5, 0.0, 0.2618], ["Ga", 0.75, 0.25, 0.2618], ["Ga", 0.5, 0.5, 0.2618], ["Ga", 0.75, 0.75, 0.2618], ["P", 0.125, 0.375, 0.2182], ["P", 0.375, 0.125, 0.2182], ["P", 0.125, 0.875, 0.2182], ["P", 0.375, 0.625, 0.2182], ["P", 0.625, 0.375, 0.2182], ["P", 0.875, 0.125, 0.2182], ["P", 0.625, 0.875, 0.2182], ["P", 0.875, 0.625, 0.2182], ["Ga", 0.0, 0.25, 0.1745], ["Ga", 0.25, 0.0, 0.1745], ["Ga", 0.0, 0.75, 0.1745], ["Ga", 0.25, 0.5, 0.1745], ["Ga", 0.5, 0.25, 0.1745], ["Ga", 0.75, 0.0, 0.1745], ["Ga", 0.5, 0.75, 0.1745], ["Ga", 0.75, 0.5, 0.1745], ["P", 0.125, 0.125, 0.1309], ["P", 0.375, 0.375, 0.1309], ["P", 0.125, 0.625, 0.1309], ["P", 0.375, 0.875, 0.1309], ["P", 0.625, 0.125, 0.1309], ["P", 0.875, 0.375, 0.1309], ["P", 0.625, 0.625, 0.1309], ["P", 0.875, 0.875, 0.1309], ["Ga", 0.9942, 0.0025, 0.0822], ["Ga", 0.2465, 0.2511, 0.0877], ["Ga", 0.0067, 0.4992, 0.0867], ["Ga", 0.2413, 0.7505, 0.0874], ["Ga", 0.4976, 0.0038, 0.0887], ["Ga", 0.758, 0.2403, 0.0859], ["Ga", 0.5076, 0.4944, 0.0894], ["Ga", 0.7499, 0.7517, 0.0889], ["P", 0.141, 0.384, 0.0422], ["P", 0.3678, 0.1251, 0.0443], ["P", 0.1086, 0.8627, 0.0362], ["P", 0.3807, 0.6268, 0.051], ["P", 0.6229, 0.359, 0.0461], ["P", 0.8807, 0.1312, 0.0318], ["P", 0.6251, 0.8793, 0.0471], ["P", 0.8749, 0.6277, 0.0455], ["Ga", 0.014, 0.3007, 0.9895], ["Ga", 0.2786, 0.9617, 0.0083], ["Ga", 0.9643, 0.7402, 0.988], ["Ga", 0.3079, 0.4873, 0.0026], ["Ga", 0.4905, 0.2484, 0.9976], ["Ga", 0.7138, 0.0158, 0.9974], ["Ga", 0.4803, 0.7662, 0.0082], ["Ga", 0.7686, 0.4714, 0.0107], ["Sc", 0.1124, 0.6893, 0.7455], ["O", 0.2247, 0.7778, 0.8843], ["O", 0.8979, 0.4149, 0.9777], ["O", 0.4106, 0.0907, 0.7213], ["Sc", 0.09, 0.6948, 0.629], ["Sc", 0.5508, 0.7854, 0.506], ["O", 0.7137, 0.8082, 0.8382], ["O", 0.7581, 0.6996, 0.7298], ["Sc", 0.5509, 0.4371, 0.6757], ["O", 0.0172, 0.532, 0.8867], ["Sc", 0.8382, 0.7333, 0.7941], ["O", 0.5712, 0.2637, 0.6591], ["Sc", 0.5838, 0.96, 0.84], ["O", 0.1858, 0.2703, 0.7351], ["O", 0.3521, 0.2078, 0.4915], ["O", 0.7205, 0.0399, 0.8775], ["O", 0.0523, 0.3291, 0.8164], ["O", 0.8452, 0.3357, 0.8907], ["O", 0.5565, 0.0135, 0.4823], ["N", 0.9186, 0.3819, 0.4716], ["Sc", 0.0953, 0.8889, 0.5544], ["Sc", 0.8498, 0.5032, 0.9156], ["Mg", 0.8355, 0.6112, 0.5929], ["Sc", 0.0637, 0.9319, 0.7987], ["Sc", 0.6586, 0.5302, 0.7567], ["O", 0.4451, 0.665, 0.5372], ["O", 0.4313, 0.0473, 0.883], ["O", 0.4168, 0.4525, 0.4726], ["O", 0.2524, 0.7982, 0.6618], ["O", 0.3587, 0.3942, 0.6993], ["O", 0.5166, 0.6679, 0.9618], ["N", 0.2774, 0.6014, 0.7414], ["O", 0.7425, 0.4396, 0.7042], ["O", 0.4643, 0.839, 0.7134], ["N", 0.7175, 0.8865, 0.6591], ["Sc", 0.1609, 0.135, 0.6043], ["N", 0.3821, 0.8772, 0.9728], ["O", 0.928, 0.0286, 0.6867], ["Sc", 0.3193, 0.2147, 0.6864], ["O", 0.5061, 0.8258, 0.8913], ["Sc", 0.4908, 0.3186, 0.5097], ["O", 0.2062, 0.0314, 0.8276], ["O", 0.3691, 0.2791, 0.7949], ["O", 0.0913, 0.3018, 0.6596], ["O", 0.9541, 0.7561, 0.5804], ["O", 0.321, 0.2425, 0.6192], ["Sc", 0.721, 0.2274, 0.8625], ["O", 0.2459, 0.5711, 0.9543], ["N", 0.7541, 0.9922, 0.5679], ["O", 0.1945, 0.8603, 0.7539], ["O", 0.0572, 0.261, 0.5739], ["Sc", 0.9144, 0.3823, 0.7799], ["O", 0.0266, 0.7178, 0.8035], ["O", 0.9002, 0.4557, 0.5656], ["O", 0.2045, 0.6712, 0.4805], ["O", 0.2051, 0.5483, 0.647], ["O", 0.4549, 0.4262, 0.5596], ["Sc", 0.7434, 0.2469, 0.6894], ["O", 0.9943, 0.7368, 0.6923], ["O", 0.9834, 0.9181, 0.5022], ["Sc", 0.3904, 0.0388, 0.519], ["N", 0.9034, 0.7335, 0.9336], ["Sc", 0.3044, 0.4205, 0.5988], ["O", 0.5655, 0.1335, 0.8197], ["O", 0.4389, 0.5153, 0.6323], ["O", 0.4438, 0.848, 0.812], ["Sc", 0.8192, 0.8876, 0.8904], ["O", 0.9001, 0.2573, 0.7292], ["Sc", 0.1589, 0.4359, 0.6993], ["Sc", 0.5324, 0.1873, 0.7599], ["Mg", 0.4908, 0.1717, 0.612], ["O", 0.0409, 0.0937, 0.7695], ["Mg", 0.6898, 0.7043, 0.9451], ["O", 0.0284, 0.0034, 0.5995], ["N", 0.6798, 0.1082, 0.7296], ["O", 0.878, 0.9057, 0.7691], ["Sc", 0.618, 0.8936, 0.6003], ["Sc", 0.3554, 0.702, 0.9264], ["O", 0.804, 0.2427, 0.8065], ["Sc", 0.3528, 0.6399, 0.6726], ["Sc", 0.8766, 0.5722, 0.6938], ["O", 0.5651, 0.32, 0.8852], ["O", 0.9726, 0.8837, 0.859], ["O", 0.6976, 0.8986, 0.9509], ["O", 0.2033, 0.7636, 0.582], ["Sc", 0.9539, 0.3544, 0.6171], ["O", 0.3839, 0.8712, 0.4655], ["O", 0.6835, 0.7302, 0.563], ["Sc", 0.0242, 0.3893, 0.528], ["Sc", 0.5175, 0.9679, 0.9347], ["Sc", 0.5581, 0.6756, 0.8531], ["O", 0.014, 0.5096, 0.7332], ["O", 0.6728, 0.2649, 0.4937], ["Sc", 0.5505, 0.476, 0.9234], ["Mg", 0.0259, 0.3446, 0.878], ["Sc", 0.4261, 0.2278, 0.8563], ["O", 0.0989, 0.3019, 0.9387], ["O", 0.5973, 0.6454, 0.4598], ["Sc", 0.2515, 0.3952, 0.9233], ["O", 0.1336, 0.1114, 0.4707], ["Sc", 0.5449, 0.6, 0.5862], ["Sc", 0.86, 0.8691, 0.7037], ["O", 0.5164, 0.1577, 0.5511], ["O", 0.8068, 0.5395, 0.7939], ["Sc", 0.3498, 0.8635, 0.6017], ["O", 0.5195, 0.5998, 0.7118], ["Sc", 0.8606, 0.0357, 0.6226], ["N", 0.4055, 0.3744, 0.9673], ["O", 0.1986, 0.0737, 0.6726], ["Sc", 0.4182, 0.7264, 0.7616], ["O", 0.4783, 0.9004, 0.5538], ["O", 0.7351, 0.8251, 0.4839], ["O", 0.2631, 0.2985, 0.8717], ["O", 0.9564, 0.5432, 0.6393], ["O", 0.8368, 0.2187, 0.6342], ["Sc", 0.6228, 0.7272, 0.6761], ["Sc", 0.839, 0.1059, 0.7646], ["Sc", 0.3188, 0.9155, 0.8549], ["O", 0.4884, 0.7454, 0.6273], ["Sc", 0.1796, 0.2104, 0.7983], ["Sc", 0.668, 0.0991, 0.5217], ["O", 0.684, 0.5947, 0.8888], ["Sc", 0.3893, 0.4424, 0.7618], ["O", 0.254, 0.0076, 0.5658], ["O", 0.7018, 0.5245, 0.961], ["O", 0.4756, 0.0002, 0.6339], ["Sc", 0.2925, 0.9332, 0.7045], ["Sc", 0.8326, 0.8436, 0.5363], ["Sc", 0.0512, 0.7107, 0.8757], ["Mg", 0.5647, 0.9958, 0.6914], ["O", 0.5582, 0.3725, 0.7492], ["O", 0.5832, 0.114, 0.9743], ["O", 0.5134, 0.5927, 0.7957], ["O", 0.4304, 0.5723, 0.888], ["O", 0.195, 0.4645, 0.5479], ["Sc", 0.0491, 0.1609, 0.7049], ["O", 0.6879, 0.5868, 0.637], ["Sc", 0.3127, 0.5621, 0.5114]]}, "structure_after_r2scan": {"lattice_angstrom": [[10.9, 0.0, 0.0], [0.0, 10.9, 0.0], [0.0, 0.0, 31.227]], "sites_fractional": [["Ga", 0.0187, 0.002, 0.4505], ["Ga", 0.2414, 0.2113, 0.4422], ["Ga", 0.9903, 0.4808, 0.4297], ["Ga", 0.2578, 0.7522, 0.4334], ["Ga", 0.4753, 0.9699, 0.4283], ["Ga", 0.7803, 0.3029, 0.4485], ["Ga", 0.5113, 0.5291, 0.4291], ["Ga", 0.7212, 0.7424, 0.4349], ["P", 0.1406, 0.3675, 0.396], ["P", 0.3732, 0.1225, 0.391], ["P", 0.1198, 0.8777, 0.396], ["P", 0.374, 0.6316, 0.3861], ["P", 0.6356, 0.3816, 0.3953], ["P", 0.8749, 0.1274, 0.4049], ["P", 0.6251, 0.8753, 0.3872], ["P", 0.8749, 0.6318, 0.3952], ["Ga", 0.9994, 0.2447, 0.3539], ["Ga", 0.2451, 0.9971, 0.3494], ["Ga", 0.0016, 0.7536, 0.3503], ["Ga", 0.2506, 0.4972, 0.3486], ["Ga", 0.5058, 0.2536, 0.3509], ["Ga", 0.7586, 0.0101, 0.3519], ["Ga", 0.5012, 0.7517, 0.3454], ["Ga", 0.7524, 0.5032, 0.3492], ["P", 0.125, 0.125, 0.3054], ["P", 0.375, 0.375, 0.3054], ["P", 0.125, 0.625, 0.3054], ["P", 0.375, 0.875, 0.3054], ["P", 0.625, 0.125, 0.3054], ["P", 0.875, 0.375, 0.3054], ["P", 0.625, 0.625, 0.3054], ["P", 0.875, 0.875, 0.3054], ["Ga", 0.0, 0.0, 0.2618], ["Ga", 0.25, 0.25, 0.2618], ["Ga", 0.0, 0.5, 0.2618], ["Ga", 0.25, 0.75, 0.2618], ["Ga", 0.5, 0.0, 0.2618], ["Ga", 0.75, 0.25, 0.2618], ["Ga", 0.5, 0.5, 0.2618], ["Ga", 0.75, 0.75, 0.2618], ["P", 0.125, 0.375, 0.2182], ["P", 0.375, 0.125, 0.2182], ["P", 0.125, 0.875, 0.2182], ["P", 0.375, 0.625, 0.2182], ["P", 0.625, 0.375, 0.2182], ["P", 0.875, 0.125, 0.2182], ["P", 0.625, 0.875, 0.2182], ["P", 0.875, 0.625, 0.2182], ["Ga", 0.0, 0.25, 0.1745], ["Ga", 0.25, 0.0, 0.1745], ["Ga", 0.0, 0.75, 0.1745], ["Ga", 0.25, 0.5, 0.1745], ["Ga", 0.5, 0.25, 0.1745], ["Ga", 0.75, 0.0, 0.1745], ["Ga", 0.5, 0.75, 0.1745], ["Ga", 0.75, 0.5, 0.1745], ["P", 0.125, 0.125, 0.1309], ["P", 0.375, 0.375, 0.1309], ["P", 0.125, 0.625, 0.1309], ["P", 0.375, 0.875, 0.1309], ["P", 0.625, 0.125, 0.1309], ["P", 0.875, 0.375, 0.1309], ["P", 0.625, 0.625, 0.1309], ["P", 0.875, 0.875, 0.1309], ["Ga", 0.9937, 0.0028, 0.082], ["Ga", 0.2455, 0.2517, 0.0874], ["Ga", 0.0058, 0.5001, 0.0864], ["Ga", 0.2408, 0.7511, 0.0873], ["Ga", 0.4972, 0.0034, 0.0884], ["Ga", 0.7566, 0.2412, 0.0856], ["Ga", 0.5061, 0.4955, 0.0892], ["Ga", 0.749, 0.7528, 0.0884], ["P", 0.1385, 0.3842, 0.0411], ["P", 0.3672, 0.1255, 0.0437], ["P", 0.1066, 0.8612, 0.0359], ["P", 0.3795, 0.6277, 0.0501], ["P", 0.6203, 0.3597, 0.0456], ["P", 0.878, 0.1322, 0.0306], ["P", 0.6229, 0.8789, 0.0455], ["P", 0.8727, 0.6278, 0.0446], ["Ga", 0.008, 0.3006, 0.9885], ["Ga", 0.2753, 0.962, 0.0081], ["Ga", 0.9606, 0.7392, 0.9869], ["Ga", 0.3031, 0.4893, 0.0019], ["Ga", 0.4883, 0.25, 0.9969], ["Ga", 0.7087, 0.0183, 0.9959], ["Ga", 0.4765, 0.7672, 0.0064], ["Ga", 0.7661, 0.4718, 0.0097], ["Sc", 0.1029, 0.697, 0.7462], ["O", 0.2167, 0.7824, 0.8832], ["O", 0.8945, 0.4172, 0.9757], ["O", 0.4007, 0.0984, 0.7209], ["Sc", 0.072, 0.7062, 0.6299], ["Sc", 0.5298, 0.7974, 0.5031], ["O", 0.7039, 0.8153, 0.8383], ["O", 0.7433, 0.7108, 0.7279], ["Sc", 0.5408, 0.4531, 0.6713], ["O", 0.0087, 0.5377, 0.8844], ["Sc", 0.8279, 0.7438, 0.7944], ["O", 0.5561, 0.2759, 0.6578], ["Sc", 0.5744, 0.9678, 0.8399], ["O", 0.1758, 0.2762, 0.7342], ["O", 0.3423, 0.2234, 0.4902], ["O", 0.714, 0.0472, 0.8761], ["O", 0.0443, 0.3331, 0.8158], ["O", 0.8397, 0.3415, 0.8886], ["O", 0.5293, 0.0167, 0.4822], ["N", 0.9166, 0.3878, 0.471], ["Sc", 0.0745, 0.9074, 0.557], ["Sc", 0.8437, 0.5075, 0.9149], ["Mg", 0.8133, 0.6226, 0.5943], ["Sc", 0.0542, 0.9398, 0.7989], ["Sc", 0.6476, 0.5401, 0.7545], ["O", 0.4258, 0.6749, 0.5331], ["O", 0.4254, 0.0548, 0.8822], ["O", 0.416, 0.4561, 0.4701], ["O", 0.2372, 0.81, 0.662], ["O", 0.3461, 0.4042, 0.6985], ["O", 0.5118, 0.6703, 0.9594], ["N", 0.2685, 0.6112, 0.7405], ["O", 0.7307, 0.4541, 0.7008], ["O", 0.4515, 0.8451, 0.7113], ["N", 0.7024, 0.8962, 0.6575], ["Sc", 0.142, 0.1529, 0.6066], ["N", 0.3761, 0.8778, 0.9712], ["O", 0.9139, 0.037, 0.6873], ["Sc", 0.3114, 0.2236, 0.6862], ["O", 0.4923, 0.8321, 0.8894], ["Sc", 0.4846, 0.3273, 0.5093], ["O", 0.1976, 0.0381, 0.827], ["O", 0.3614, 0.2878, 0.7934], ["O", 0.0743, 0.3109, 0.6593], ["O", 0.9349, 0.7695, 0.5821], ["O", 0.306, 0.2553, 0.6189], ["Sc", 0.7124, 0.2348, 0.8623], ["O", 0.2405, 0.5713, 0.953], ["N", 0.7366, 0.0, 0.5671], ["O", 0.184, 0.868, 0.7542], ["O", 0.0411, 0.2791, 0.5745], ["Sc", 0.9048, 0.3883, 0.7807], ["O", 0.0152, 0.7262, 0.8032], ["O", 0.8784, 0.4689, 0.5663], ["O", 0.189, 0.6417, 0.4697], ["O", 0.1867, 0.559, 0.6471], ["O", 0.4324, 0.4382, 0.5569], ["Sc", 0.7276, 0.2615, 0.6901], ["O", 0.9825, 0.7469, 0.6932], ["O", 0.9733, 0.9228, 0.5022], ["Sc", 0.3679, 0.0566, 0.5198], ["N", 0.8971, 0.7366, 0.9324], ["Sc", 0.2845, 0.4327, 0.5984], ["O", 0.5574, 0.141, 0.819], ["O", 0.4182, 0.528, 0.6303], ["O", 0.434, 0.8619, 0.8101], ["Sc", 0.8097, 0.8944, 0.8901], ["O", 0.8874, 0.2677, 0.7288], ["Sc", 0.1493, 0.4417, 0.6996], ["Sc", 0.5219, 0.1967, 0.7598], ["Mg", 0.4752, 0.1839, 0.611], ["O", 0.0302, 0.1013, 0.769], ["Mg", 0.6874, 0.7069, 0.9454], ["O", 0.0082, 0.0236, 0.6007], ["N", 0.6686, 0.1164, 0.7281], ["O", 0.865, 0.9144, 0.7688], ["Sc", 0.5983, 0.9029, 0.5987], ["Sc", 0.3467, 0.7055, 0.9255], ["O", 0.7923, 0.2512, 0.8054], ["Sc", 0.337, 0.6513, 0.6723], ["Sc", 0.8703, 0.5828, 0.697], ["O", 0.5577, 0.3282, 0.8837], ["O", 0.9624, 0.8894, 0.8582], ["O", 0.6901, 0.9012, 0.9484], ["O", 0.1828, 0.7806, 0.5827], ["Sc", 0.9331, 0.3674, 0.6178], ["O", 0.3794, 0.8529, 0.4595], ["O", 0.6648, 0.7409, 0.5619], ["Sc", 0.0082, 0.4082, 0.5296], ["Sc", 0.5097, 0.971, 0.9343], ["Sc", 0.5511, 0.6809, 0.8533], ["O", 0.0078, 0.5167, 0.7336], ["O", 0.6657, 0.2651, 0.4915], ["Sc", 0.5427, 0.4823, 0.9239], ["Mg", 0.0208, 0.3506, 0.8774], ["Sc", 0.4197, 0.2347, 0.8557], ["O", 0.0918, 0.3017, 0.9372], ["O", 0.5949, 0.6506, 0.4587], ["Sc", 0.2454, 0.3943, 0.9239], ["O", 0.1496, 0.0932, 0.4688], ["Sc", 0.5228, 0.6142, 0.5841], ["Sc", 0.8449, 0.8774, 0.7038], ["O", 0.5017, 0.1675, 0.5499], ["O", 0.7994, 0.5497, 0.7899], ["Sc", 0.3307, 0.8799, 0.6023], ["O", 0.5065, 0.6072, 0.7101], ["Sc", 0.8394, 0.0457, 0.6238], ["N", 0.4018, 0.3755, 0.9662], ["O", 0.1872, 0.0844, 0.6724], ["Sc", 0.4074, 0.7372, 0.7615], ["O", 0.4551, 0.9104, 0.5526], ["O", 0.72, 0.8415, 0.4829], ["O", 0.2564, 0.3045, 0.8707], ["O", 0.9355, 0.5573, 0.6399], ["O", 0.8186, 0.2293, 0.6347], ["Sc", 0.606, 0.7383, 0.6751], ["Sc", 0.827, 0.1137, 0.7637], ["Sc", 0.3112, 0.9226, 0.8552], ["O", 0.4705, 0.7582, 0.6255], ["Sc", 0.1727, 0.2168, 0.7979], ["Sc", 0.6505, 0.1001, 0.5195], ["O", 0.6792, 0.6005, 0.888], ["Sc", 0.3833, 0.4529, 0.7606], ["O", 0.2345, 0.0248, 0.5672], ["O", 0.6967, 0.5262, 0.9603], ["O", 0.46, 0.0132, 0.633], ["Sc", 0.2791, 0.9432, 0.705], ["Sc", 0.8145, 0.85, 0.5365], ["Sc", 0.0423, 0.7173, 0.876], ["Mg", 0.5509, 0.0059, 0.6904], ["O", 0.5511, 0.38, 0.7472], ["O", 0.5801, 0.117, 0.9722], ["O", 0.5056, 0.6036, 0.7941], ["O", 0.425, 0.5779, 0.8866], ["O", 0.1782, 0.4799, 0.5475], ["Sc", 0.0367, 0.1691, 0.7053], ["O", 0.6588, 0.5934, 0.6339], ["Sc", 0.3037, 0.5585, 0.5085]]}, "definitions": "The barrier for holes is the channel's valence edge less the insulator's, and that for electrons is the insulator's conduction edge less the channel's. By our own rule, the glass's valence edge passes over one filled level for every 20 anions, which in oxides usually puts it 0.2 to 0.7 eV under the highest, and with nitrogen can put it further. Its conduction edge passes over up to as many empty levels that are spread over fewer than ten atoms.", "run_times": ["r²SCAN and HSE06 on the channel's crystal in our DFT code (8 atoms): 15 s on 16 vCPUs (AMD EPYC).", "melt, quench and vibrations of the glass with PET-MAD, 6 runs (114 atoms): 1,962 to 2,820 s each on 4 vCPUs (AMD EPYC).", "r²SCAN relaxation of the glass in our DFT code, 6 runs (114 atoms): 216 to 716 s each on 16 vCPUs (Intel Xeon).", "levels of the glass in our DFT code, once with HSE06 and twice with dielectric-dependent PBE0, 6 runs (114 atoms): 264 to 464 s each on 16 vCPUs (AMD EPYC).", "melt and quench of the insulator on the channel with PET-MAD, 10 runs (226 atoms): 591 to 1,302 s each on 16 vCPUs (AMD EPYC, Intel Xeon).", "r²SCAN relaxation of the stack in our DFT code, 10 runs (226 atoms): 147 to 537 s each on 16 vCPUs (Intel Xeon)."]}